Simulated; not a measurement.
{"film": "amorphous Ga₂O₃", "defect": "an oxygen vacancy", "method": "Plane-wave PAW DFT in VASP 6.6.1, with the potentials In_d, Ga_d_GW, Zn, O and H, at 450 eV, in a periodic amorphous cell of about 72 metal atoms, made self-consistent at the one k-point (¼, ¼, ¼). Each run begins with a rough one in PBEsol, which in a charged cell gives a BRMIX warning, as it starts from neutral atoms. Every run is a single point at a structure that r²SCAN relaxed in our DFT code, in a cell that a learned potential had quenched. A defect's structure is a minimum from a search about one site. It needn't be the lowest there, nor its charge the stable one. The cell has one defect for about 100 O, and a uniform background cancels any charge. Its O are matched to the perfect film's by the least movement, which also names any vacant site, and a distance from the defect is from the nearest of that site and its H. r²SCAN and LAK are meta-GGAs, and HSE06 is a screened hybrid. A quadrupole coupling, as NMR sees it, is C_Q = eQV_zz/h, where V_zz is the largest principal value in size of the electric field gradient at the nucleus, with the atoms at rest and no spin. η is that tensor's asymmetry, from 0 to 1, and near 1 the sign of C_Q means little. Q is 2.85783 for ²H, −25.58 for ¹⁷O, 772 for ¹¹⁵In, 107 for ⁷¹Ga and 122 for ⁶⁷Zn, in mb (Pyykkö, Mol. Phys. 116, 1328, 2018), the last good to 8%. The cores are frozen, so their polarisation is left out. The atoms described are any H, any hydroxyl's O, the nearest metal to any H on metal and, where electrons are trapped, the nearby metal or pair of metals whose spheres gain most s electrons in r²SCAN. Beside an H, those must also match the metals that hold the electrons in our DFT code. If that leaves no O or no metal, the most changed one is added, which is that within 4 Å whose 1s level the defect moves most, up or down. In, Ga and Zn count as bonded to O within 2.65, 2.35 and 2.5 Å, and to H within 2.45, 2.2 and 2.25, and H to O within 1.3.", "film's_making": "The film is modelled by 8 cubic, periodic and stoichiometric cells of 180 atoms, with no surface and no hydrogen of their own. A learned potential cooled each from a melt, at 10 K/ps from 1,900 to 700 K, at no pressure. r²SCAN relaxed the cells to zero pressure, though a cube keeps a shear stress of about 1 GPa, and aged them: it put a vacancy (neutral, and +2) or a proton at each O, or a hydride beside each metal atom, relaxed, undid that and relaxed again, and kept any form that was over 0.04 eV lower with no O–O or metal–metal bond. A wider search can still find lower ones. A sputtered or ALD film isn't made so, and its structure may differ.", "known_errors": "Against PySCF's r²SCAN with all electrons in 11 small molecules, the gradients at In, Ga and Zn were on average 10 to 12% too small with the usual potentials, and 2 to 4% with semicore ones, which free the next s and p shells. With either they were about 4% too small at O, and 3% too large at H. In four cells of amorphous InGaZnO₄, semicore potentials raised In's by 10%, Ga's by 9% and Zn's by 4%. No value here is corrected for that. In five defects' cells with the usual potentials, a cutoff of 600 eV or four k-points moved an element's in r²SCAN by under 1% on average. No larger cell was tried, and no second code has repeated a film.", "lab_check": "Against seven measured couplings of Zn, Ga and O in crystalline oxides and hydroxides, r²SCAN's median miss was 20%, which misses our bar of 15%, LAK's 20% and HSE06's 18%. r²SCAN's were 20 to 26% too small at three Ga, 43% at the one Zn, and up to 17% too large at three O. With semicore potentials, which we tried afterwards, its median miss was 18%. We found none at In or H, or in a film.", "series": "Quadrupole couplings: oxygen vacancies in amorphous Ga₂O₃", "cell": {"name": "cell 4, site 179", "atoms_with_no_defect": "Ga72 O108", "side_Å": 12.82, "film's_density_g/cm³": 5.26}, "charge": "+2", "metals_about_the_vacant_site_in_the_perfect_film": "Ga3", "atoms_within_4_Å_of_the_defect_or_described_below,_by_their_numbers_in_this_cell,_xyz_in_Å": "the vacant site: 0.00 0.00 0.00; O 164: 2.16 -0.85 -0.11; Ga 66: -2.28 -0.37 0.74; Ga 8: 1.88 0.05 1.58; O 127: -1.11 -1.73 1.48; Ga 47: 1.79 -0.38 -1.85; O 167: 1.19 1.41 -1.95; O 174: 1.85 1.91 1.09; O 122: 0.48 0.15 2.97; O 120: -2.75 -1.37 -0.67; O 75: 1.74 -1.79 2.06; O 103: 0.91 -1.84 -2.62; O 166: -1.77 1.39 -2.50; O 123: -3.20 1.29 -0.09; O 171: -2.55 0.69 2.23; Ga 22: 1.89 2.76 -0.91; Ga 69: 0.00 -1.64 3.11; Ga 34: 2.20 -2.85 0.53; O 89: -1.66 3.26 0.40; O 72: 0.70 -3.63 -0.28; Ga 6: -2.26 2.77 -1.35; Ga 48: -0.17 2.26 -3.28", "about_this_form": ["The film doesn't go back once this defect is undone, so its changes include a lasting rearrangement."], "nuclei": [{"nucleus": "¹⁷O of atom 123", "is": "the most changed O within 4 Å", "neighbours_(and_how_many_O_each_metal_has)": "Ga at 1.89 Å (5 O), Ga at 2.05 Å (5 O), Ga at 2.07 Å (4 O), Ga at 2.16 Å (5 O)", "from_the_defect_Å": 3.45, "in_the_perfect_film": "Ga at 1.82 Å (4 O), Ga at 1.98 Å (5 O), Ga at 2.00 Å (5 O)", "moved_from_there_Å": 0.27, "in_the_perfect_film_in_r²SCAN": {"C_Q_MHz": 3.87, "η": 0.85}, "C_Q_MHz": {"r²SCAN": 3.65, "LAK": 3.54, "HSE06": 3.66}, "η": {"r²SCAN": 0.86, "LAK": 0.89, "HSE06": 0.87}}, {"nucleus": "⁷¹Ga of atom 66", "is": "the most changed metal within 4 Å", "neighbours": "O at 1.79, 1.85, 1.94 and 2.07 Å; nearest metal Ga at 3.01 Å", "from_the_defect_Å": 2.43, "in_the_perfect_film": "O at 1.84, 1.84, 1.89 and 1.90 Å; nearest metal Ga at 3.17 Å", "moved_from_there_Å": 0.69, "in_the_perfect_film_in_r²SCAN": {"C_Q_MHz": 12.4, "η": 0.51}, "C_Q_MHz": {"r²SCAN": 53.5, "LAK": 53.4, "HSE06": 55.4}, "η": {"r²SCAN": 0.61, "LAK": 0.61, "HSE06": 0.61}}], "other_atoms_within_4_Å": {"columns": "the atom (and its neighbours), its distance from the defect in Å, C_Q in MHz in the perfect film in r²SCAN, the same here in r²SCAN, LAK and HSE06, and η here in r²SCAN", "rows": ["O 164 (Ga3) 2.33 5.67 3.76 3.47 3.96 0.16", "Ga 8 (5 O) 2.46 -19.6 22.8 23.0 23.5 0.75", "O 127 (Ga3) 2.53 6.71 6.19 5.83 6.37 0.58", "Ga 47 (4 O) 2.60 -17.7 14.8 15.0 15.6 0.30", "O 167 (Ga3) 2.68 5.46 -5.63 -5.36 -5.79 0.95", "O 174 (Ga4, was Ga3) 2.87 5.55 2.75 2.67 2.81 0.63", "O 122 (Ga3) 3.01 5.25 5.16 4.80 5.36 0.30", "O 120 (Ga3) 3.15 6.59 6.16 5.87 6.29 0.53", "O 75 (Ga4) 3.24 3.70 -0.86 -0.79 -0.92 0.59", "O 103 (Ga3) 3.33 5.84 5.63 5.29 5.80 0.73", "O 166 (Ga3) 3.37 -5.81 -6.05 -5.68 -6.22 0.62", "O 171 (Ga3) 3.45 6.52 5.63 5.21 5.89 0.17", "Ga 22 (5 O, was 4 O) 3.47 -32.9 -35.7 -35.9 -37.1 0.36", "Ga 69 (5 O) 3.51 -24.3 15.7 15.8 16.3 0.42", "Ga 34 (5 O, was 4 O) 3.63 -19.6 -14.2 -14.2 -14.6 0.26", "O 89 (Ga3) 3.68 3.76 3.73 3.45 3.89 0.17", "O 72 (Ga3) 3.71 3.87 4.43 4.18 4.56 0.68", "Ga 6 (5 O) 3.82 -11.1 -14.8 -15.0 -15.3 0.51", "Ga 48 (6 O) 3.98 -13.0 -20.0 -20.3 -20.8 0.86"]}, "run_times": ["r²SCAN ground state, with core levels and field gradients, in VASP, 2 runs (179 to 180 atoms): 483 to 521 s each on 16 vCPUs (Intel Xeon).", "LAK ground state, with core levels and field gradients, in VASP (179 atoms): 950 s on 16 vCPUs (Intel Xeon).", "HSE06 ground state, with core levels and field gradients, in VASP (179 atoms): 2,936 s on 16 vCPUs (AMD EPYC)."]}